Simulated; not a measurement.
{"formula": "La2PtAs", "space_group": "Cmcm", "property": "orbital make-up of the electronic states", "method": {"name": "r²SCAN+rVV10, with Löwdin's projections of the states", "program": "our DFT code", "known_error": "In our tests on 61 crystals, our DFT code and VASP agreed within 0.05 eV on a centre and 1 point on a share nine times in ten, but another choice of orbitals often changes a share by 10 to 60% of itself, and typically moves a centre by 0.1 eV, or by 0.3 for an early metal's d and 0.7 for a metal's p."}, "notes": ["Our DFT code projects the states on free atoms' orbitals, made orthogonal by Löwdin's method, and our own script averages over energy, so counts and shares are approximate.", "A shell's centre is the mean energy of the middle 80% of its filled states, over all its element's atoms, and its marks are the means around their 10% and 90% points. Its count includes its share of the bonds, so a formally empty shell has one too.", "Energies are from the Fermi level, and states are counted down to −12 eV, or −17 for La 5d, As 4s and As 4p. A shell may have gaps between its marks, so its centre is a mean and needn't be a level. Weight in a distant band can pull a mark far out, and the centre too.", "Densities of states are of both spins, and are converged to about 5%, except beside narrow peaks and in dips. Those at the Fermi level are averaged over about 0.1 eV, so beside a steep edge they take in its tail.", "The rest of the states lies in shells that aren't named, such as most elements' outer s, or in no orbital, as between the atoms. Most metals' empty p shells aren't projected on, so their neighbours' counts and shares take in part of that weight.", "The d shell of La is wide enough to take in part of the neighbours' states, so its weight in the filled states and at the Fermi level can be too high.", "The f shell of La is empty in the free atom, so its count is mixed in from other states, and its weight in the filled states and at the Fermi level depends much on the projection.", "These states are calculated without spin–orbit coupling, which would split Pt 5d."], "values": {"filled_shells": {"La 5d": {"electrons_per_atom": 2.0, "centre_eV": null, "lower_mark_eV": null, "upper_mark_eV": -0.4}, "La 4f": {"electrons_per_atom": 0.2, "centre_eV": -2.21, "lower_mark_eV": -4.3, "upper_mark_eV": -0.6}, "Pt 5d": {"electrons_per_atom": 9.0, "centre_eV": -3.31, "lower_mark_eV": -4.3, "upper_mark_eV": -2.3}, "As 4s": {"electrons_per_atom": 1.5, "centre_eV": -10.26, "lower_mark_eV": -10.6, "upper_mark_eV": -9.8}, "As 4p": {"electrons_per_atom": 3.7, "centre_eV": -2.31, "lower_mark_eV": -3.4, "upper_mark_eV": -1.5}}, "states_at_the_fermi_level_per_eV_per_atom": 0.73, "mean_states_per_eV_per_atom_in_ranges_from_the_fermi_level": {"−1.5 to 0 eV": 0.24, "−0.3 to 0 eV": 0.47, "0 to 0.3 eV": 0.75, "0 to 1.5 eV": 0.8}, "shares_at_the_fermi_level_percent": {"La 5d": 69, "La 4f": 5, "Pt 5d": 5, "As 4p": 3, "the rest": 17}, "states_at_the_fermi_level_per_eV_per_atom_of_its_element": {"La 5d": 1.01, "La 4f": 0.08, "Pt 5d": 0.15, "As 4s": 0.006, "As 4p": 0.092}}, "structure": {"cell": {"a": 4.161, "b": 23.693, "c": 4.412}, "sites": [["La", "4c", 0, 0.0616, 0.25], ["La", "4c", 0, 0.3171, 0.25], ["Pt", "4c", 0, 0.4561, 0.25], ["As", "4c", 0, 0.1881, 0.25]], "relaxed_in": "r²SCAN+rVV10", "starting_structure": "a calculated one from the Alexandria database"}, "ground_state": {"method": "r²SCAN+rVV10", "program": "our DFT code", "energy_above_hull_meV_per_atom": 77, "magnetic_order": "none"}, "notes_on_the_results": {"notes": ["Part of La 5d lies far down, among the s bands, which pull its lower mark down to −6.4 eV, and can pull its centre too, which comes out at −2.68 eV, so neither is given as a value.", "Within 1.5 eV of the Fermi level the density of states, per eV and atom and averaged over about 0.1 eV, is highest (1.18) at the upper end of that range. Within 1.5 eV of the Fermi level it is lowest (0.086) at −1.00 eV.", "The remaining notes are on the crystal's structure and ground state.", "Spin–orbit coupling takes the ground state's density of states at the Fermi level from 0.73 to 0.58 per eV per atom."]}, "run_times": {"this_property": ["Our DFT code, r²SCAN+rVV10 single point with density of states (8 atoms, 648 k-points, 3,840-point k-mesh for the density of states): 59 s on 16 vCPUs (AMD EPYC)."]}}